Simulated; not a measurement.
{"property": "capture of carriers at a defect's level", "host": "wurtzite GaN", "formula": "GaN", "space_group": "P6_3mc", "defect": "Li on a site of Ga next to an interstitial H", "symbol": "Li_Ga–H_i", "level": "(+1/0)", "series": ["Capture at the levels of Li_Ga–H_i in wurtzite GaN", "Capture at the (+1/0) level of Li_Ga in wurtzite GaN, alone and with a neighbouring defect", "Capture at the (+1/0) level of H_i in wurtzite GaN, alone and with a neighbouring defect"], "method": "Every value is calculated by DFT, and not measured, in our plane-wave PAW DFT code. Each is under its method's name: the screened hybrid HSE06; DD-r²SCAN, which is r²SCAN with a share of 1/ε∞ = 0.184 of unscreened exact exchange; the middle-range hybrid HISS; or plain r²SCAN, whose gap is too narrow. The cell has 156 sites, on r²SCAN's lattice, with one mean-value k-point and smooth cutoffs centred on 480 eV (HSE06 and HISS) and 510 eV (DD-r²SCAN and r²SCAN). Each charge's start came from a search of many sites, shapes and spins in r²SCAN and HSE06, on an earlier build. HSE06 relaxed those starts. To find two states that a downhill path joins, one charge's structure is then given the other charge and relaxed. Each method relaxed both states at those spins, and followed each along the line through the minima, with closed shells kept unpolarised. Lower electronic states were searched for at both minima's structures, and not at the other points. The points take a looser SCF tolerance than the default, which moved a test's energy by under 0.2 meV. Where the carrier leaves its orbital on the defect, the difference of the two curves is extended as a straight line. Levels have Kumagai and Oba's correction (Phys. Rev. B 89, 195205), and count from that method's own band edges. The ions beyond the cell are added, as a second vibration that a point charge displaces, to the relaxation energies, Huang–Rhys factors, light, barriers and cross-sections. Cross-sections follow Alkauskas, Yan and Van de Walle (Phys. Rev. B 90, 075202), on each method's anharmonic curves. All take HSE06's electron–phonon coupling with the bands within 26 meV of the edge, uncorrected for the cell's charge, and a point charge's Sommerfeld factor at HSE06's harmonic mean mass. That analysis is by our own code. There is no spin–orbit coupling, dispersion term, vibrational entropy or narrowing of the gap by vibrations.", "lab_check": {"result": "This kind missed most of the marks that were set before it was compared with measurements. Only its levels passed. The figures are HSE06's, mostly for Si, Ge and GaN, and no gate oxide or silicon nitride was checked.", "levels": "Passed in HSE06 and DD-r²SCAN, and missed in the other two. 55 of 57 were found, and missed by 0.13 eV on average (10% of the gap), and by up to 0.67. DD-r²SCAN's missed by 0.13, HISS's by 0.18 and r²SCAN's by 0.28. Differences within a host missed by 0.14 eV, which is 90% of their mean size, though those over 0.2 eV had the right sign in 93% of pairs. The only three in oxides (Ga₂O₃ and ZnO) were all about 0.4 eV too shallow (34 to 71% of their depth). HSE06's gaps of GaN and AlN are 8% too narrow, and the other hybrids' 5 to 16% too wide. Oxides' gaps may be further off.", "relaxation_energies": "Missed. 20 were too large by 0.17 eV on average (53% of the measured mean), as an offset and not a factor, and the other hybrids' were larger still. In GaN about 0.07 eV of that comes from how the measured ones are defined. Changes within a host were good to 28%, and those over 0.1 eV had the right sign in 96% of pairs. Ten phonon energies were 37% too low, largely as they leave out the ions beyond the cell.", "light": "Missed. All 16 energies were too low, by 0.45 eV on average (17%; DD-r²SCAN's missed by 12% and HISS's by 11%) and by up to 1.3 in ZnO, though changes over 0.2 eV within a host all had the right sign. Ten widths in GaN were within 11% on average, but their order was unreliable.", "cross_sections": "Missed badly. 30 of 44 got a value. The 16 that release under three times their relaxation energy were off by a median factor of 10, and by up to 10⁵. The other 14 were off by a median factor of about 6,000, and by up to 10¹⁰ or more, nearly all too low, as were all 7 at attractive centres.", "barriers": "Missed. The cross-sections' own had a value for only 11, which missed by 0.02 eV on average, or as much as their size. Of the 16 classical barriers on the curves, 8 were under 0.1 eV, and the rest were 0.12 to 2.3 eV. So a high barrier or a small cross-section here doesn't show that the real capture is slow."}, "known_error": "A random sample, of 69 levels of 25 defects, was repeated in HSE06 in a cell about twice as large, at one k-point. In gaps over 2 eV the levels moved by 0.3% of the gap on average, the relaxation energies by 1.5% of their mean and the barriers by 5% of theirs. In narrower gaps those were 1.3%, 7% and 27%, the last mostly in a few cases. Cross-sections typically moved under twofold, but at worst by over 10⁵ (in Ge). By the later, fuller set of those repeats, about one in nine distances between the minima, and one in seven Huang–Rhys factors, moved by 10% or more. Searching 26 crossings in all coordinates changed their barriers by about 20% of their mean, and lowered 5 by over 0.1 eV. In a small cell, VASP's HSE06 repeated 172 sums of the two relaxation energies to 0.3% of their mean in the wider gaps, and to 0.5% in the narrower. In one more it ended in another electronic state, and was 55% higher. A barrier that rests on an extended curve is rough. Searching 61 defects again, with three times the random moves, found a lower state at 7 of their 183 stable charges (4%).", "definitions": "Q is the mass-weighted distance along the straight line from the higher charge's minimum (x = 0) to the lower's (x = 1). A charge's relaxation energy is its energy at the other's structure above its own minimum. Its phonon energy is from the cell's curvature along Q about that minimum, and its Huang–Rhys factor counts the phonons in its relaxation. A barrier on the curves is the least classical energy at which the two states meet, with the carrier at its band's edge. Tunnelling or a crossing off the line can make a real activation energy far lower, and a repulsive centre's field adds to it. Marcus's is (released − λ)²/4λ, for the mean relaxation energy λ, where the two are within twofold. A capture is inverted if it releases more than the final charge's relaxation energy. Light's energies are vertical ones, between the level and that band's edge. They're given where they lie in the gap and both charges keep the carrier on the defect, and don't show that it glows. A width is at half height, for a Gaussian. It takes one vibration along the line for all those in the cell, and so is narrower than they would give wherever soft and stiff ones both take part. A cross-section is for direct capture by many phonons alone, into one final structure, and is the coefficient over √(3kT/m), with the density-of-states mass. It leaves out capture through excited or hydrogen-like states, other vibrations, Auger capture and light, so a real one can be far larger. The carrier is taken to be in its band, though many oxides trap holes by themselves. A host's atom between the sites, with an empty site beside it, has sometimes just swung aside by about 1 Å, with its bonds whole. A small v is a vacancy.", "notes_with_values_in_HSE06_unless_they_name_another_method": ["Some of these results are doubtful; see the notes after them."], "band_gap_eV": {"HSE06": 3.21, "DD-r²SCAN": 3.69, "HISS": 4.06, "r²SCAN": 2.36}, "level_above_valence_band_eV": {"HSE06": 0.09, "DD-r²SCAN": 0.36, "HISS": 0.46}, "distance_between_the_minima_u½Å": {"HSE06": 1.89, "DD-r²SCAN": 1.95, "HISS": 2.03}, "longest_move_of_an_atom_Å": {"HSE06": 0.16, "DD-r²SCAN": 0.15, "HISS": 0.15}, "part_of_each_relaxation_energy_from_ions_beyond_the_cell_eV": 0.14, "states": [{"charge": 1, "net_spin_μB": 2, "structure_in_HSE06": "One H lies between the sites, with 1 N at 1.01 Å. One Li lies 0.92 Å from a 4-fold site of Ga, with 4 N at 1.90 to 2.25 Å, 1 H at 2.01 Å and 3 Ga at 2.55 to 2.59 Å. Those two atoms are 2.01 Å apart.", "relaxation_is_a_rough_one_from_an_extended_curve_in": "HSE06 and DD-r²SCAN", "relaxation_energy_eV": {"HSE06": 0.54, "DD-r²SCAN": 0.64, "HISS": 0.75}, "phonon_energy_meV": {"HSE06": 32, "DD-r²SCAN": 34, "HISS": 36}, "Huang_Rhys_factor": {"HSE06": 14.0, "DD-r²SCAN": 16.0, "HISS": 19.0}}, {"charge": 0, "net_spin_μB": 1, "structure_in_HSE06": "One H lies between the sites, with 1 N at 1.01 Å. One Li lies 0.80 Å from a 4-fold site of Ga, with 4 N at 1.89 to 2.39 Å, 1 H at 1.90 Å and 3 Ga at 2.59 to 2.70 Å. Those two atoms are 1.90 Å apart.", "relaxation_energy_eV": {"HSE06": 0.63, "DD-r²SCAN": 0.72, "HISS": 0.85}, "phonon_energy_meV": {"HSE06": 36, "DD-r²SCAN": 37, "HISS": 39}, "Huang_Rhys_factor": {"HSE06": 15.0, "DD-r²SCAN": 17.0, "HISS": 20.0}}], "electron_capture": {"reaction": "Li_Ga–H_i(+1) + e⁻ → Li_Ga–H_i(0)", "centre": "attractive", "energy_released_eV": {"HSE06": 3.13, "DD-r²SCAN": 3.33, "HISS": 3.6}, "barrier_rests_on_an_extended_curve_in": "HSE06, DD-r²SCAN and HISS", "barrier_on_the_curves_eV": {"HSE06": "2.4 to over 2.5, by where the extension begins", "DD-r²SCAN": "over 2.5"}, "Marcus's_barrier_eV": {"HSE06": "over 2.5", "DD-r²SCAN": "over 2.5", "HISS": 2.44}, "emitted_light_eV": {"HSE06": 2.49, "DD-r²SCAN": 2.6, "HISS": 2.75}, "its_width_at_0_K_eV": {"DD-r²SCAN": 0.41, "HISS": 0.47}, "doubts_on_the_cross_section": "The coupling along the line is very weak, as it is where symmetry forbids it, so other vibrations, or a band just past the edge, may carry the capture. The coupling was taken at a minimum beyond the stretch over which the curves follow one orbital, so it may be another orbital's. An attractive centre often captures much faster through its hydrogen-like states.", "direct_multiphonon_cross_section_at_300_K_cm²": {"DD-r²SCAN": "under 1e-24", "HISS": "under 1e-24"}, "in_HSE06": {"coupling_eV_per_u½Å": 0.0025, "coupling_taken_at": "Li_Ga–H_i(+1)", "Sommerfeld_factor_at_300_K": 7.4}}, "hole_capture": {"reaction": "Li_Ga–H_i(0) + h⁺ → Li_Ga–H_i(+1)", "centre": "neutral", "energy_released_eV": {"HSE06": 0.09, "DD-r²SCAN": 0.36, "HISS": 0.46}, "barrier_rests_on_an_extended_curve_in": "HSE06 and DD-r²SCAN", "barrier_on_the_curves_eV": {"DD-r²SCAN": 0.03, "HISS": 0.03}, "Marcus's_barrier_eV": {"HSE06": 0.11, "DD-r²SCAN": 0.04, "HISS": 0.04}, "absorbed_light_that_frees_the_carrier_eV": {"HSE06": 0.72, "DD-r²SCAN": 1.09, "HISS": 1.31}, "doubts_on_the_cross_section": "The coupling was taken at a minimum beyond the stretch over which the curves follow one orbital, so it may be another orbital's.", "direct_multiphonon_cross_section_at_300_K_cm²": {"HSE06": 4.7e-16, "DD-r²SCAN": 9.6e-15, "HISS": 9.2e-15}, "its_range_among_the_hybrids_in_decades": 1.3, "in_HSE06": {"coupling_eV_per_u½Å": 0.052, "coupling_taken_at": "Li_Ga–H_i(+1)", "Sommerfeld_factor_at_300_K": 1.0, "coefficient_at_300_K_cm³_per_s": 4.7e-09, "cross_section_cm²": {"150 K": 1.2e-16, "450 K": 8.8e-16}, "its_activation_energy_near_300_K_eV": 0.05}}, "agreement_between_methods": {"the_level_lies": {"in the gap's lower half": "HSE06, DD-r²SCAN and HISS"}, "the_lower_barrier_on_the_curves_is": {"the hole's": "DD-r²SCAN and HISS"}, "the_electron's_capture_is": {"inverted": "HSE06, DD-r²SCAN and HISS"}, "the_hole's_capture_is": {"not inverted": "HSE06, DD-r²SCAN and HISS"}, "range_of_λ_among_the_hybrids_as_percent_of_its_mean": 31}, "atoms_in_HSE06": {"orbital_that_takes_the_carrier": "By Löwdin's projections at x = 0.5 and one k-point, which can make like atoms differ, it has 52% on N3 (mostly p), 6% on N6 (mostly p), 5% on N2 (mostly p) and 5% on N7 (mostly p), and 9% on the half of the atoms that is furthest from the defect.", "bonds_and_near_distances_that_change_most_Å_from_+1_to_0": ["N3–Li1 2.055 → 1.890", "N5–Li1 2.250 → 2.389", "Ga4–Li1 2.590 → 2.696", "H1–Li1 2.009 → 1.904", "Ga5–N3 1.990 → 1.912", "N4–Li1 2.056 → 2.127"], "columns": "atom | place at x = 0, in Å from the defect's middle | move to x = 1, in Å | moments at x = 0 and 1, in μB | Bader charges likewise", "nearest_atoms": ["H1 | 0.00 0.08 1.00 | -0.07 -0.10 0.03 | 0.01 0.00 | 0.33 0.33", "Li1 | 0.00 -0.08 -1.00 | -0.05 0.06 0.12 | 0.05 0.02 | 0.87 0.86", "N1 | 0.00 -0.05 2.01 | 0.00 -0.01 0.03 | 0.01 0.01 | -1.49 -1.49", "N2 | 0.00 1.80 -0.74 | 0.02 0.06 -0.01 | 0.05 0.01 | -1.74 -1.75", "N3 | -1.78 -1.09 -0.81 | 0.13 0.06 0.05 | 0.68 0.02 | -1.33 -1.75", "N4 | 1.78 -1.09 -0.81 | 0.01 0.00 0.00 | 0.69 0.69 | -1.32 -1.31", "N5 | 0.00 -0.06 -3.25 | -0.01 0.00 -0.01 | 0.01 0.01 | -1.71 -1.71", "Ga1 | 0.00 1.83 2.56 | 0.00 -0.01 -0.01 | 0.00 0.00 | 1.70 1.70", "Ga2 | -1.63 -0.99 2.54 | -0.01 -0.01 0.01 | 0.00 0.00 | 1.70 1.70", "Ga3 | 1.63 -0.99 2.54 | 0.00 -0.01 0.00 | 0.00 0.00 | 1.70 1.70", "Ga4 | 1.64 -1.00 -2.79 | -0.03 0.01 0.02 | 0.03 0.02 | 1.67 1.67", "Ga5 | -1.64 -1.00 -2.79 | -0.01 -0.01 0.12 | 0.02 0.00 | 1.67 1.67", "N6 | -3.19 -3.74 -0.72 | 0.00 -0.02 0.01 | 0.05 0.00 | -1.66 -1.69", "N7 | -4.79 -0.98 -0.72 | 0.00 0.00 0.01 | 0.04 0.00 | -1.67 -1.69"]}, "curves_in_HSE06": {"columns": "x | Q in u½Å | the cell's energy in eV above its own minimum, of Li_Ga–H_i(+1) | of Li_Ga–H_i(0). Brackets mark a point that the curve leaves out, as one charge's electrons are changing their state there or before it, and a dash one that wasn't obtained.", "points": ["-2.34 | -4.43 | 2.594 | –", "-1.72 | -3.25 | 1.399 | –", "-1.14 | -2.15 | 0.605 | –", "-0.59 | -1.11 | 0.158 | (0.764)", "0.00 | 0.00 | 0.000 | (0.491)", "0.25 | 0.47 | 0.026 | 0.300", "0.50 | 0.95 | 0.097 | 0.137", "0.75 | 1.42 | (0.183) | 0.035", "1.00 | 1.89 | (0.238) | 0.000", "1.50 | 2.84 | (0.415) | 0.147", "2.01 | 3.80 | (0.872) | 0.609", "2.51 | 4.76 | (1.661) | 1.409", "3.04 | 5.75 | (2.847) | 2.609"]}, "host_crystal": {"primitive_cell_Å": ["3.1839 0.0000 0.0000", "-1.5920 2.7574 0.0000", "0.0000 0.0000 5.1846"], "supercell_matrix": [[3, -1, 1], [-2, -3, 2], [1, -2, -2]], "nearest_image_Å": 12.6, "means_over_directions_in_r²SCAN": {"optical_permittivity": 5.43, "static_permittivity": 9.95, "mean_longitudinal_optical_phonon_meV": 91}, "masses_of_one_band_and_valley_in_HSE06": {"electron": {"density_of_states": 0.2, "harmonic_mean": 0.2}, "hole": {"density_of_states": 1.4, "harmonic_mean": 0.51}}}, "notes_on_the_results": {"notes_with_values_in_HSE06_unless_they_name_another_method": ["In HSE06 the range of the electron's barrier includes an extension from a point at which two orbitals seem to mix, which tends to be too high.", "In HSE06 the carrier changes its orbital on the defect between the minima. The curves keep to one orbital, so barriers beyond that change are less sure.", "In DD-r²SCAN the curves leave out one or more points at or between the minima, from where the energy or slope breaks from their trend, so barriers beyond that are less sure.", "In r²SCAN a carrier spread over the cell on relaxing, so there are no values."]}, "run_times": ["HSE06 relaxation and search for lower electronic states in our DFT code, 3 runs (157 atoms): 27 to 41 s each on one H200.", "HSE06 in our DFT code: both charges' relaxations, the points of both curves, and the searches for lower electronic states (157 atoms): 206 s on one H200.", "HSE06 relaxation of the perfect supercell, and band edges in the primitive cell, in our DFT code (156 atoms): 19 s on one H200.", "HSE06 electron–phonon couplings with the band edges in our DFT code (157 atoms): 83 s on one H200.", "DD-r²SCAN in our DFT code: both charges' relaxations, the points of both curves, and the searches for lower electronic states (157 atoms): 264 s on one H200.", "DD-r²SCAN relaxation of the perfect supercell, and band edges in the primitive cell, in our DFT code (156 atoms): 17 s on one H200.", "HISS in our DFT code: both charges' relaxations, the points of both curves, and the searches for lower electronic states (157 atoms): 299 s on one H200.", "HISS relaxation of the perfect supercell, and band edges in the primitive cell, in our DFT code (156 atoms): 28 s on one H200.", "r²SCAN in our DFT code: both charges' relaxations, the points of both curves, and the searches for lower electronic states (157 atoms): 639 s on 32 vCPUs (AMD EPYC).", "r²SCAN relaxation of the perfect supercell, and band edges in the primitive cell, in our DFT code (156 atoms): 12 s on one H200."]}